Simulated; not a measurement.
{"formula": "Ca", "space_group": "Fm-3m", "property": "sound speeds, the Debye temperature, and rough estimates of the thermal conductivity", "method": {"name": "Christoffel's equation for sound, starting from the crystal as relaxed in vdW-DF-cx", "program": "VASP 6.6.1", "run_in": "vdW-DF-cx", "by_quantity": ["Debye temperature, longitudinal speed of sound, transverse speed of sound: vdW-DF-cx, from the elastic constants"], "in_general": "The elastic constants, from strained cells in the ground state's own method, give the speeds and the Debye temperature. Cahill's model gives the conductivity of a glass, and Slack's formula a rough one for the crystal, with no scattering calculated and the anharmonicity guessed from Poisson's ratio. In our test on 51 measured crystals, with r²SCAN's elastic constants, Slack's was typically off by a factor of 2.6, either way. The ground state's own program gives the stresses. Our own scripts fit the elastic constants to them, and apply the published formulas."}, "values": {"longitudinal_sound_speed_of_a_polycrystal_in_km/s": 4.14, "shear_sound_speed_of_a_polycrystal_in_km/s": 2.23, "Debye_mean_of_the_sound_speeds_in_km/s": 2.42, "highest_sound_speed_in_any_direction_in_km/s": 4.61, "lowest_sound_speed_in_any_direction_in_km/s": 1.54, "acoustic_impedance_of_a_polycrystal_in_MRayl": 6.7, "Debye_temperature_from_the_elastic_constants_in_K": 209, "least_lattice_thermal_conductivity_at_300_K_by_Cahill's_model_in_W/(m_K)": 0.39, "lattice_thermal_conductivity_at_300_K_by_Slack's_formula_in_W/(m_K)": null}, "structure": {"cell": {"a": 5.467}, "sites": [["Ca", "4a", 0, 0, 0]], "relaxed_in": "vdW-DF-cx", "starting_structure": "a measured one from the Crystallography Open Database"}, "notes_on_the_results": {"notes": ["Sound, from the elastic constants by VASP's vdW-DF-cx: in a polycrystal 4.14 km/s lengthwise and 2.23 in shear, from a bulk modulus of 17.1 GPa, a shear modulus of 8.1 GPa and a density of 1.63 g/cm³. Its acoustic impedance is 6.7 MRayl.", "The three waves' speeds in km/s are 3.70, 2.84 and 2.84 along a. Over all directions they range from 1.54 to 4.61.", "Debye temperature: 209 K, from a mean speed of 2.42 km/s, which is over the single crystal's directions and weights the slowest waves most.", "Cahill's model gives 0.39 W/(m K) at 300 K for the conductivity that its lattice would have as a glass, which is roughly the least that it could have.", "In vdW-DF-cx it is a metal, whose electrons carry and scatter heat, so Slack's estimate is left out."]}, "run_times": {"this_calculation": ["The learned potential PET-OMat, finite-difference Hessian to precondition DFT's relaxation, 2 runs (1 atom): 1 s each on 4 vCPUs (AMD EPYC).", "VASP, vdW-DF-cx relaxation in a fixed cell for the elastic constants, 2 runs (1 atom, 21×21×21 k-mesh, 1 step): 58 to 64 s each on 16 vCPUs.", "Together these used 33 vCPU-minutes."]}}